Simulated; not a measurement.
{"molecule": "RhH(OAc)2", "what": "How bis(acetato)hydridorhodium ionises, takes up an electron and breaks into ions, in the gas", "formula": "C4H7O4Rh", "ligands": {"OAc": "acetato"}, "about": "Each species is calculated as one molecule in vacuum, in its lowest form found. Molecules are chosen to fill series, and some have never been made.", "series": ["The ions of Rh(OAc)2X, in the gas", "The ions of RhHX2, in the gas", "The ions of RhH₃₋ₙ(OAc)ₙ, in the gas", "Ions by the loss of X from Rh(OAc)2X, in the gas", "Ions by the loss of H from RhHX2, in the gas", "Ions by the loss of OAc from Rh(OAc)2X, in the gas", "Ions by the loss of X from RhHX2, in the gas"], "method": {"program": "PySCF 2.15.1, with density fitting. Our own code converges most of its orbitals, by direct minimisation, moves the atoms, and does some of its sums in a faster order.", "structures": "Relaxed in ωB97X-D3(BJ) and def2-TZVP (def2-SVP on C and H past 12 atoms), with core potentials beyond Kr, and with diffuse s and p functions for an anion. Differences of its forces gave the harmonic vibrations. Hirshfeld's charges and spins rest on spherical, spin-restricted Hartree–Fock atoms in their ground configurations, with fractional fillings.", "search": "A neutral's shapes, conformers and spins were searched with the learned potential OrbMol-v2, and then with DFT. Each ion was relaxed in its likely spins, first in def2-SVP, from the neutral's structure, from forms that the potential proposed and, with up to 8 atoms, from stretched and bent ones. It's the lowest form that any start reached, even if its bonds changed. Other isomers weren't searched for, and may lie lower.", "energies": "Differences of single points on those structures, with all electrons and scalar relativity (X2C), in x2c-TZVPPall with diffuse s, p and d functions (on H, x2c-TZVPall with a diffuse s). Each electronic state is the lowest found in ωB97X-D3(BJ), and the other methods start from it. Open shells are unrestricted, and so is a singlet where that was found to lower it. The main method is ωB97M-V, whose VV10 term is added after convergence, and B2GP-PLYP is a double hybrid. Each species has the spin that is lowest in ωB97M-V, unless all three other functionals put another lower. PBE0, and r²SCAN more so, tend to spread a hole or an extra electron too widely, which makes such ions too stable. An anion counts only if it holds its electron, in ωB97M-V and at its own structure, since the energy of one that doesn't depends on the basis.", "shared_terms": "Every method's value includes the same spin–orbit shift, from two-component X2C with Boettger's screening, in a split-valence basis, with 30% exact and 70% non-collinear Slater exchange, whose spin part is scaled where a transition metal's spin would otherwise change. In tests that scaling itself lowered a state by up to 0.14 eV (2% of an ionisation energy), and which states had it isn't recorded. The shift can also miss much of a degenerate level's lowering, which matters most in small radicals of heavy metals. Adiabatic values and thresholds are for 0 K, with the same unscaled zero-point energies. Vertical ones have none. An affinity is positive where the anion lies below the neutral.", "neutrals_whose_search_was_refined_in_PBE0-D3(BJ)_in_dft": ["RhH(OAc)2", "Rh(OAc)2", "OAc"]}, "checks_against_measurements": ["On 24 measured vertical ionisation energies of transition metals' compounds (d⁰ and d¹⁰ halides and oxides, metallocenes and two carbonyls), ωB97M-V is off by a mean of 0.22 eV (2.3%), which passes the limit of 5% that was set beforehand, as do its trends. It had no case like this one, so this counts as unchecked.", "On 23 measured adiabatic ionisation energies of transition metals' compounds (small oxides, carbonyls, Cp compounds and three monofluorides), ωB97M-V is off by a mean of 0.22 eV (2.9%), which passes the limit of 5% that was set beforehand, as do its trends. It had no case like this one, so this counts as unchecked.", "On 36 measured adiabatic electron affinities of transition metals' compounds (mostly oxides and carbonyls, with only two halides), ωB97M-V is off by a mean of 0.20 eV (9.8%), which passes the limit of 12% that was set beforehand, as do its trends. It had no case like this one, so this counts as unchecked.", "On 14 measured vertical detachment energies (two thirds of them of metal halides' closed-shell anions), ωB97M-V is off by a mean of 0.13 eV (2.7%), but that is too few to judge. It gave no value for 1 more. Its mean signed error is -2.0%, and its largest is 0.22 eV. Its differences between related molecules are 17% off, and 5 of the 5 that are clearly not zero have the right sign. The other methods' mean errors are PBE0-D3(BJ) 11.1% on 14, r²SCAN-D4 15.0% on 14, B2GP-PLYP-D3(BJ) 5.4% on 14, CCSD(T) 1.2% on 14.", "On 16 measured thresholds of dissociative ionisation (of halomethanes, three hydrides and three carbonyls), ωB97M-V is off by a mean of 0.25 eV (2.1%), which passes the limit of 3% that was set beforehand, as do its trends. It had no case like this one, so this counts as unchecked.", "Vertical affinities and the other thresholds have no check of their own."], "check_of_the_search": "120 of these molecules, of up to 25 atoms, were drawn at random and calculated again from other starts, with twice the search. Of 63 main-group ones, 59 kept their ionisation energies and adiabatic affinity within 0.05 eV (about 0.5% of an ionisation energy), and in 1 a value changed by over 0.2 eV or only one search found the ion. Of 57 with a transition metal, 54 kept their ionisation energies and adiabatic affinity within 0.05 eV (about 0.5% of an ionisation energy), and in none a value changed by over 0.2 eV or only one search found the ion.", "check_in_a_second_code": "Psi4 1.11 repeated ωB97M-V's single points for 56 small molecules drawn at random, from its own first guess and with no search for the electronic state. Of 99 adiabatic ionisation energies and affinities, 88 agree within 0.02 eV (about 0.2% of an ionisation energy, or 1% of an affinity), and 9 differ by over 0.1 eV. In 8 of those Psi4's total energies are the higher, as they would be if it stopped in a higher state. The median difference is 0.3 meV. ", "doubts": ["Some of these results are doubtful; see the notes after them."], "ionisation": {"vertical_ionisation_energy": {"eV": {"ωB97M-V": 9.28, "PBE0-D3(BJ)": 8.98, "r²SCAN-D4": 8.66, "B2GP-PLYP-D3(BJ)": 9.12}, "agreement": "They agree on its sign, and span 0.62 eV (7% of ωB97M-V's).", "of_which_eV": {"spin–orbit": -0.03}}, "adiabatic_ionisation_energy": {"eV": {"ωB97M-V": 8.98, "PBE0-D3(BJ)": 8.68, "r²SCAN-D4": 8.44, "B2GP-PLYP-D3(BJ)": 8.83}, "agreement": "They agree on its sign, and span 0.54 eV (6% of ωB97M-V's).", "of_which_eV": {"zero-point": -0.03, "spin–orbit": -0.01}}, "the_ion's_relaxation_from_the_neutral's_structure_in_ωB97M-V_eV": -0.3, "the_orbital_that_is_emptied_in_ωB97M-V": {"percent_on": {"Rh 4d": 78, "O 2p": 21}, "rms_radius_Å": 1.3, "without_that_electron_it_is_a": "doublet"}}, "attachment": {"vertical_electron_affinity": {"eV": {"ωB97M-V": 0.02, "PBE0-D3(BJ)": 0.12, "r²SCAN-D4": 0.17, "B2GP-PLYP-D3(BJ)": 0.06}, "agreement": "They leave its sign open, as one is within 0.05 eV of zero, and span 0.15 eV.", "of_which_eV": {"spin–orbit": 0.0}}, "adiabatic_electron_affinity": {"eV": {"ωB97M-V": 1.64, "PBE0-D3(BJ)": 1.54, "r²SCAN-D4": 1.41, "B2GP-PLYP-D3(BJ)": 1.58}, "agreement": "They agree on its sign, and span 0.23 eV (14% of ωB97M-V's).", "of_which_eV": {"zero-point": 0.09, "spin–orbit": 0.02}}, "anion's_vertical_detachment_energy": {"eV": {"ωB97M-V": 3.53, "PBE0-D3(BJ)": 3.29, "r²SCAN-D4": 3.12, "B2GP-PLYP-D3(BJ)": 3.48}, "agreement": "They agree on its sign, and span 0.41 eV (12% of ωB97M-V's).", "of_which_eV": {"spin–orbit": -0.03}}, "the_ion's_relaxation_from_the_neutral's_structure_in_ωB97M-V_eV": -1.5, "the_extra_electron's_orbital_in_the_relaxed_anion_in_ωB97M-V": {"percent_on": {"Rh 4d": 89, "O 2p": 8}, "rms_radius_Å": 1.2, "without_that_electron_it_is_a": "triplet"}}, "breaking": {"a_threshold_is": "The least energy that an electron has to bring, for two parts at rest in their lowest forms. An ion can appear later than that, since no barrier or rate of breaking is calculated, and attachment happens only at the molecule's resonances, which aren't calculated either. A negative threshold means that the step gives out energy. To break a bond into neutrals or an ion pair, an electron usually has to excite the molecule first, which can take several eV more than the energy given. Only the breaks that are listed were calculated, and another, such as one within a ligand or the loss of H2 or HX, may need less.", "breaks": [{"parts": [{"species": "Rh(OAc)2", "name": "bis(acetato)rhodium", "spins": {"Rh(OAc)2": "doublet", "Rh(OAc)2⁺": "singlet", "Rh(OAc)2⁻": "singlet"}, "in_ωB97M-V_eV": {"adiabatic ionisation energy": 8.67, "adiabatic electron affinity": 1.69}}, {"species": "H", "name": "hydrogen atom", "spins": {"H": "doublet", "H⁺": "singlet", "H⁻": "singlet"}, "in_ωB97M-V_eV": {"adiabatic ionisation energy": 13.45, "adiabatic electron affinity": 0.76}}], "thresholds": [{"bond dissociation energy at 0 K": "RhH(OAc)2 → Rh(OAc)2 + H", "eV": {"ωB97M-V": 2.5, "PBE0-D3(BJ)": 2.46, "r²SCAN-D4": 2.69, "B2GP-PLYP-D3(BJ)": 2.57}, "agreement": "They agree on its sign, and span 0.23 eV (9% of ωB97M-V's).", "of_which_eV": {"zero-point": -0.24, "spin–orbit": -0.07}}, {"dissociative ionisation": "e⁻ + RhH(OAc)2 → Rh(OAc)2⁺ + H + 2 e⁻", "eV": {"ωB97M-V": 11.16, "PBE0-D3(BJ)": 10.99, "r²SCAN-D4": 10.98, "B2GP-PLYP-D3(BJ)": 11.09}, "agreement": "They agree on its sign, and span 0.18 eV (2% of ωB97M-V's).", "of_which_eV": {"zero-point": -0.23, "spin–orbit": -0.02}, "dissociation_energy_of_RhH(OAc)2⁺_into_these_in_ωB97M-V_eV": 2.18}, {"dissociative ionisation": "e⁻ + RhH(OAc)2 → Rh(OAc)2 + H⁺ + 2 e⁻", "eV": {"ωB97M-V": 15.95, "PBE0-D3(BJ)": 16.1, "r²SCAN-D4": 16.3, "B2GP-PLYP-D3(BJ)": 16.14}, "agreement": "They agree on its sign, and span 0.35 eV (2% of ωB97M-V's).", "of_which_eV": {"zero-point": -0.24, "spin–orbit": -0.07}, "dissociation_energy_of_RhH(OAc)2⁺_into_these_in_ωB97M-V_eV": 6.97}, {"dissociative attachment": "e⁻ + RhH(OAc)2 → Rh(OAc)2⁻ + H", "eV": {"ωB97M-V": 0.8, "PBE0-D3(BJ)": 0.96, "r²SCAN-D4": 1.2, "B2GP-PLYP-D3(BJ)": 0.83}, "agreement": "They agree on its sign, and span 0.40 eV (50% of ωB97M-V's).", "of_which_eV": {"zero-point": -0.28, "spin–orbit": -0.01}, "dissociation_energy_of_RhH(OAc)2⁻_into_these_in_ωB97M-V_eV": 2.44}, {"dissociative attachment": "e⁻ + RhH(OAc)2 → Rh(OAc)2 + H⁻", "eV": {"ωB97M-V": 1.73, "PBE0-D3(BJ)": 1.88, "r²SCAN-D4": 2.01, "B2GP-PLYP-D3(BJ)": 2.06}, "agreement": "They agree on its sign, and span 0.33 eV (19% of ωB97M-V's).", "of_which_eV": {"zero-point": -0.24, "spin–orbit": -0.07}, "dissociation_energy_of_RhH(OAc)2⁻_into_these_in_ωB97M-V_eV": 3.37}, {"ion pair": "e⁻ + RhH(OAc)2 → Rh(OAc)2⁺ + H⁻ + e⁻", "eV": {"ωB97M-V": 10.4, "PBE0-D3(BJ)": 10.41, "r²SCAN-D4": 10.3, "B2GP-PLYP-D3(BJ)": 10.58}, "agreement": "They agree on its sign, and span 0.28 eV (3% of ωB97M-V's).", "of_which_eV": {"zero-point": -0.23, "spin–orbit": -0.02}}]}, {"parts": [{"species": "RhH(OAc)", "name": "(acetato)hydridorhodium", "spins": {"RhH(OAc)": "doublet", "RhH(OAc)⁺": "singlet", "RhH(OAc)⁻": "triplet"}, "in_ωB97M-V_eV": {"adiabatic ionisation energy": 7.91, "adiabatic electron affinity": 1.75}}, {"species": "OAc", "name": "the neutral radical of the acetato ligand", "spins": {"OAc": "doublet", "OAc⁺": "singlet", "OAc⁻": "singlet"}, "in_ωB97M-V_eV": {"adiabatic ionisation energy, to OAc⁺ (rearranged)": 7.61, "adiabatic electron affinity": 3.23}, "notes": ["OAc⁺ has 1 stretched or broken C–C bond (2.47 Å) and 1 new C–O contact at a bonding distance (1.56 Å).", "In the search's def2-SVP, the lowest form with the neutral's bonds is a triplet 3.3 eV higher, which may not be a minimum."]}], "thresholds": [{"bond dissociation energy at 0 K": "RhH(OAc)2 → RhH(OAc) + OAc", "eV": {"ωB97M-V": 4.12, "PBE0-D3(BJ)": 3.97, "r²SCAN-D4": 4.08, "B2GP-PLYP-D3(BJ)": 4.15}, "agreement": "They agree on its sign, and span 0.18 eV (4% of ωB97M-V's).", "of_which_eV": {"zero-point": -0.18, "spin–orbit": -0.03}}, {"dissociative ionisation": "e⁻ + RhH(OAc)2 → RhH(OAc)⁺ + OAc + 2 e⁻", "eV": {"ωB97M-V": 12.03, "PBE0-D3(BJ)": 11.82, "r²SCAN-D4": 11.8, "B2GP-PLYP-D3(BJ)": 11.98}, "agreement": "They agree on its sign, and span 0.23 eV (2% of ωB97M-V's).", "of_which_eV": {"zero-point": -0.15, "spin–orbit": -0.01}, "dissociation_energy_of_RhH(OAc)2⁺_into_these_in_ωB97M-V_eV": 3.05}, {"dissociative ionisation": "e⁻ + RhH(OAc)2 → RhH(OAc) + OAc⁺ (rearranged) + 2 e⁻", "eV": {"ωB97M-V": 11.73, "PBE0-D3(BJ)": 11.85, "r²SCAN-D4": 12.1, "B2GP-PLYP-D3(BJ)": 11.77}, "agreement": "They agree on its sign, and span 0.37 eV (3% of ωB97M-V's).", "of_which_eV": {"zero-point": -0.08, "spin–orbit": -0.03}, "dissociation_energy_of_RhH(OAc)2⁺_into_these_in_ωB97M-V_eV": 2.75}, {"dissociative attachment": "e⁻ + RhH(OAc)2 → RhH(OAc)⁻ + OAc", "eV": {"ωB97M-V": 2.37, "PBE0-D3(BJ)": 2.21, "r²SCAN-D4": 2.35, "B2GP-PLYP-D3(BJ)": 2.35}, "agreement": "They agree on its sign, and span 0.16 eV (7% of ωB97M-V's).", "of_which_eV": {"zero-point": -0.26, "spin–orbit": -0.05}, "dissociation_energy_of_RhH(OAc)2⁻_into_these_in_ωB97M-V_eV": 4.0}, {"dissociative attachment": "e⁻ + RhH(OAc)2 → RhH(OAc) + OAc⁻", "eV": {"ωB97M-V": 0.89, "PBE0-D3(BJ)": 0.95, "r²SCAN-D4": 1.21, "B2GP-PLYP-D3(BJ)": 0.98}, "agreement": "They agree on its sign, and span 0.32 eV (36% of ωB97M-V's).", "of_which_eV": {"zero-point": -0.15, "spin–orbit": -0.03}, "dissociation_energy_of_RhH(OAc)2⁻_into_these_in_ωB97M-V_eV": 2.53}, {"ion pair": "e⁻ + RhH(OAc)2 → RhH(OAc)⁺ + OAc⁻ + e⁻", "eV": {"ωB97M-V": 8.8, "PBE0-D3(BJ)": 8.8, "r²SCAN-D4": 8.94, "B2GP-PLYP-D3(BJ)": 8.81}, "agreement": "They agree on its sign, and span 0.14 eV (2% of ωB97M-V's).", "of_which_eV": {"zero-point": -0.11, "spin–orbit": -0.01}}]}], "notes": ["In ωB97M-V the lowest dissociative ionisation here is e⁻ + RhH(OAc)2 → Rh(OAc)2⁺ + H + 2 e⁻, at 11.16 eV. It's the lowest in the other methods too.", "In ωB97M-V the lowest dissociative attachment here is e⁻ + RhH(OAc)2 → Rh(OAc)2⁻ + H, at 0.80 eV. It's the lowest in the other methods too."]}, "structures": [{"species": "RhH(OAc)2", "spin": "singlet", "in_ωB97X-D3(BJ)": {"parts": [{"part": "Rh", "count": 1, "Hirshfeld_charge_e": 0.48}, {"part": "H", "count": 1, "distances_Å": {"Rh–H": 1.487}, "Hirshfeld_charge_e": -0.01}, {"part": "OAc", "count": 2, "distances_Å": {"Rh–O": [2.058, 2.058]}, "Hirshfeld_charge_e": -0.23}], "angles_degrees": {"H–Rh–O": [91], "O–Rh–O": [63, 117, 178]}, "zero_point_energy_eV": 3.076, "atoms_Å": "Rh 0.000 0.000 0.000; H -1.083 0.627 -0.803; O -0.873 0.648 1.748; C -1.539 -0.435 1.822; C -2.514 -0.691 2.929; O -1.348 -1.278 0.886; H -2.593 -1.768 3.125; H -2.215 -0.145 3.833; H -3.501 -0.322 2.609; O 1.402 1.247 -0.847; C 1.608 0.395 -1.771; C 2.580 0.652 -2.880; O 0.922 -0.677 -1.711; H 3.396 1.296 -2.528; H 2.966 -0.297 -3.275; H 2.047 1.177 -3.689"}}, {"species": "RhH(OAc)2⁺", "spin": "doublet", "⟨S²⟩_in_ωB97M-V": 0.75, "spins_relaxed": ["doublet", "quartet"], "starts_relaxed": {"by the learned potential": 33, "by DFT": 3}, "in_ωB97X-D3(BJ)": {"parts": [{"part": "Rh", "count": 1, "Hirshfeld_charge_e": 0.79, "Hirshfeld_spin": 0.84}, {"part": "H", "count": 1, "distances_Å": {"Rh–H": 1.5}, "Hirshfeld_charge_e": 0.09, "Hirshfeld_spin": -0.01}, {"part": "OAc", "count": 2, "distances_Å": {"Rh–O": [1.986, 1.992]}, "Hirshfeld_charge_e": 0.06, "Hirshfeld_spin": 0.09}], "angles_degrees": {"H–Rh–O": [82, 101], "O–Rh–O": [65, 114, 116, 177]}, "zero_point_energy_eV": 3.05, "atoms_Å": "Rh 0.000 0.000 0.000; H -0.964 0.968 -0.620; O -0.855 0.652 1.677; C -1.490 -0.459 1.820; C -2.398 -0.750 2.950; O -1.257 -1.278 0.855; H -2.370 -1.821 3.189; H -2.135 -0.133 3.818; H -3.423 -0.494 2.631; O 1.334 1.231 -0.821; C 1.619 0.365 -1.730; C 2.626 0.580 -2.790; O 0.910 -0.705 -1.618; H 3.362 1.328 -2.469; H 3.104 -0.373 -3.055; H 2.098 0.962 -3.681"}}, {"species": "RhH(OAc)2⁻", "spin": "doublet", "⟨S²⟩_in_ωB97M-V": 0.75, "spins_relaxed": ["doublet", "quartet"], "starts_relaxed": {"by the learned potential": 28, "by DFT": 4}, "in_ωB97X-D3(BJ)": {"parts": [{"part": "Rh", "count": 1, "Hirshfeld_charge_e": 0.27, "Hirshfeld_spin": 0.94}, {"part": "H", "count": 1, "distances_Å": {"Rh–H": 1.539}, "Hirshfeld_charge_e": -0.14, "Hirshfeld_spin": 0.0}, {"part": "OAc", "count": 1, "distances_Å": {"Rh–O": [2.073, 2.714]}, "Hirshfeld_charge_e": -0.58, "Hirshfeld_spin": 0.04}, {"part": "OAc", "count": 1, "distances_Å": {"Rh–O": [2.108, 2.468]}, "Hirshfeld_charge_e": -0.55, "Hirshfeld_spin": 0.01}], "angles_degrees": {"H–Rh–O": [88, 93, 100, 157], "O–Rh–O": [54, 57, 103, 115, 127, 172]}, "zero_point_energy_eV": 2.984, "atoms_Å": "Rh 0.000 0.000 0.000; H -1.407 -0.103 -0.614; O -0.897 0.103 1.866; C -0.897 -1.097 2.314; C -1.542 -1.287 3.685; O -0.440 -2.072 1.696; H -1.181 -2.213 4.155; H -1.339 -0.421 4.333; H -2.634 -1.362 3.553; O 2.458 0.217 0.022; C 2.310 0.086 -1.214; C 3.527 0.034 -2.126; O 1.162 -0.039 -1.759; H 4.344 0.639 -1.708; H 3.871 -1.012 -2.187; H 3.271 0.372 -3.140"}}], "notes_on_the_results": {"doubts": ["The methods disagree on the spin of Rh(OAc)2⁺: the triplet is lower in PBE0-D3(BJ) and r²SCAN-D4, by up to 0.13 eV. The relaxed Rh(OAc)2⁺ is taken as the singlet in every method."]}, "run_times": ["ωB97X-D3(BJ) relaxations of a neutral species, with its vibrations, and its single points in four functionals and with spin–orbit coupling, and its ions at that structure, its Hartree–Fock orbitals and its dipole in small fields, in PySCF, 2 runs (15 to 16 atoms): 1,426 to 1,987 s each on 8 vCPUs (AMD EPYC, Intel Xeon).", "search over the ions' shapes, conformers and spins, with the learned potential OrbMol-v2, 4 runs (7 to 16 atoms): 53 to 134 s each on 4 vCPUs (AMD EPYC).", "ωB97X-D3(BJ) relaxations of a cation, with its vibrations, and its single points in four functionals and with spin–orbit coupling, in PySCF, 2 runs (15 to 16 atoms): 1,468 to 1,712 s each on 8 vCPUs (AMD EPYC).", "ωB97X-D3(BJ) relaxations of an anion, with its vibrations, and its single points in four functionals and with spin–orbit coupling, in PySCF, 2 runs (15 to 16 atoms): 2,755 to 3,394 s each on 8 vCPUs (AMD EPYC).", "ωB97X-D3(BJ) relaxations of a neutral species, with its vibrations, and its single points in four functionals and with spin–orbit coupling, and its ions at that structure, its Hartree–Fock orbitals and its dipole in small fields, in PySCF, 3 runs (1 to 9 atoms): 6 to 2,045 s each on 4 vCPUs (AMD EPYC).", "ωB97X-D3(BJ) relaxations of a cation, with its vibrations, and its single points in four functionals and with spin–orbit coupling, in PySCF, 3 runs (1 to 9 atoms): 4 to 661 s each on 4 vCPUs (AMD EPYC).", "ωB97X-D3(BJ) relaxations of an anion, with its vibrations, and its single points in four functionals and with spin–orbit coupling, in PySCF, 3 runs (1 to 9 atoms): 4 to 2,089 s each on 4 vCPUs (AMD EPYC).", "search over shapes, conformers and spins, with the learned potential OrbMol-v2 (9 atoms): 40 s on 4 vCPUs (AMD EPYC)."]}